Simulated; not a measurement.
{"formula": "Ca2Ni4InGe3", "space_group": "P-4m2", "property": "plasma frequency and Fermi velocity", "method": {"name": "r²SCAN", "program": "The DFT code and BoltzTraP2 26.3.1", "known_error": "In our tests on 28 metals, its plasma frequencies missed the measured ones by 13% in the median and were mostly too high, most of all in the magnets Fe and FeSn, at 1.7 and 2.6 times the measured."}, "notes": ["BoltzTraP2 interpolated the bands from 312 irreducible k-points. The sums over the Fermi surface are at 300 K, without spin–orbit coupling. The plasma frequency is Drude's, unscreened. All electrons are taken to have one mean free path λ, which isn't calculated. Correlations that make electrons heavier are left out."], "structure": {"cell": {"a": 4.138, "c": 9.888}, "sites": [["Ca", "2g", 0, 0.5, 0.239], ["Ni", "1a", 0, 0, 0], ["Ni", "1b", 0.5, 0.5, 0], ["Ni", "2g", 0, 0.5, 0.6454], ["In", "1c", 0.5, 0.5, 0.5], ["Ge", "1d", 0, 0, 0.5], ["Ge", "2g", 0, 0.5, 0.8817]], "relaxed_in": "r²SCAN", "starting_structure": "a calculated one from the Alexandria database"}, "values": {"plasma_frequency_eV": 4.47, "rms_fermi_velocity_1e5_m_per_s": 4.66, "resistivity_times_mean_free_path_1e-16_ohm_m2": 11.9, "lowest_plasma_frequency_eV": 3.62, "highest_plasma_frequency_eV": 4.85, "resistivity_times_mean_free_path_along_best_axis_1e-16_ohm_m2": 9.8, "resistivity_times_mean_free_path_along_worst_axis_1e-16_ohm_m2": 20.8}, "ground_state": {"method": "r²SCAN", "program": "dft", "energy_above_hull_meV_per_atom": 50, "magnetic_order": "none"}, "notes_on_the_results": {"notes": ["The plasma frequency is 4.85 eV in the ab plane and 3.62 along c, with a root mean square of 4.47. On their own k-mesh, these sums have 0.60 states per eV and atom at the Fermi level.", "The resistivity times λ is 9.80 × 10⁻¹⁶ Ω m² in the ab plane and 20.8 along c, with a harmonic mean of 11.9."]}, "run_times": {"this_property": ["r²SCAN single point with band energies (10 atoms, 256 k-points, bands at 56 k-points): 26 s on 4 vCPUs (AMD EPYC).", "r²SCAN single point with band energies, 4 runs (10 atoms, 256 k-points): from 14 s (bands at 126 k-points) to 44 s (bands at 312 k-points) on 16 vCPUs (AMD EPYC), summing to 1.9 min.", "BoltzTraP2, band interpolation and Boltzmann transport, 3 runs (10 atoms, 8 bands): from 5 s (56 irreducible k-points) to 5 s (312 irreducible k-points) on 4 vCPUs (Intel Xeon), summing to 15 s.", "Together these used 33 vCPU-minutes."]}}